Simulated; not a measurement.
{"formula": "CuScSe2", "space_group": "P2_1/c", "property": "relaxed structure and formation energy", "method": {"name": "r²SCAN", "program": "dft", "known_error": "On compounds other than oxides and halides in our tests, it missed measured formation enthalpies by 0.06 eV per atom and volumes by 1.6% on average. Its competing phases and elements may have used any of our builds. Put on one zero, their energies agreed within 0.13 meV per atom in nine of ten, but about one magnetic run in fifty ended in another state."}, "notes": ["A learned potential took the relaxation's first steps, and DFT finished it. No distortion of lower symmetry was looked for, except any that an order of spins or orbitals brings, so the crystal may be unstable against one.", "The hull is built from a list of measured and predicted phases of these elements, in the same method. Most of those were relaxed by a learned potential and then loosely by DFT, which in a few left the potential's cell as it was.", "In our tests the cohesive energies of 22 transition metals missed by 0.4 eV per atom on average, and a compound carries its elements' errors in proportion.", "A label such as Cu1 counts that element's sites, in the structure's order.", "The formation energy is relative to fcc Cu, hcp Sc (ferromagnetic in r²SCAN, unlike the real metal; the moments lower that metal by about 40 meV per Sc atom) and trigonal Se.", "The relaxed crystal is itself among the listed phases, one from the Materials Project.", "r²SCAN puts Cu's and Ag's filled d levels too high, so such a compound's gap is typically 0.6 to 1.1 eV too narrow, and can close."], "values": {"formation_energy_eV_per_atom": -1.291, "energy_above_hull_meV_per_atom": 0, "cohesive_energy_eV_per_atom": 4.54, "band_gap_eV": 0.9, "gap_is_direct": false, "least_direct_gap_eV": 0.93, "density_g_per_cm3": 5.33, "volume_Å3_per_atom": 20.77, "magnetic_order": "none", "dimensions_of_bonding": 3, "is_polar": false, "nearest_neighbours_Å": {"Cu–Se": 2.42, "Sc–Se": 2.68}, "neighbours": {"Cu1": "4 Se (2 at 2.42, 1 at 2.43 and 1 at 2.45 Å), 1 Cu at 2.68 Å and 3 Sc (1 at 3.20, 1 at 3.21 and 1 at 3.29 Å) [CuSe₄ tetrahedron, angles 107 to 113°]", "Cu2": "4 Se (2 at 2.42, 1 at 2.43 and 1 at 2.44 Å), 1 Cu at 2.68 Å and 2 Sc at 3.23 and 3.24 Å [CuSe₄ tetrahedron, angles 107 to 113°]", "Sc1": "6 Se at 2.70 to 2.75 Å and 3 Cu (1 at 3.21, 1 at 3.23 and 1 at 3.29 Å) [ScSe₆ octahedron, angles 86 to 94°]", "Sc2": "6 Se at 2.68 to 2.79 Å and 2 Cu at 3.20 and 3.24 Å [ScSe₆ octahedron, angles 87 to 95°]", "Se1 and Se4": "2 Cu at 2.43 to 2.45 Å and 3 Sc at 2.68 to 2.75 Å", "Se2 and Se3": "2 Cu at 2.42 Å (107 to 108° apart) and 3 Sc at 2.70 to 2.79 Å"}, "shortest_distances_of_other_pairs_Å": {"Sc–Sc": 3.78}, "lowest_mixture_of_other_formulas": [{"formula": "Sc2Se3", "space_group": "Fddd", "share_of_atoms": 0.625, "formation_energy_eV_per_atom": -1.97, "structure_is_from": "the Materials Project"}, {"formula": "Cu3Se2", "space_group": "P-42_1m", "share_of_atoms": 0.312, "formation_energy_eV_per_atom": -0.191, "structure_is_from": "the Materials Project"}, {"formula": "Cu", "share_of_atoms": 0.062}], "energy_above_that_mixture_meV_per_atom": 0}, "measured": ["Measured on CuScSe2 (trigonal, P-3): density 5.39 g/cm³ (X-ray)."], "structure": {"cell": {"a": 9.222, "b": 7.77, "c": 12.672, "beta": 132.96}, "sites": [["Cu", "4e", 0.1686, 0.0017, 0.3953], ["Cu", "4e", 0.3283, 0.2489, 0.3541], ["Sc", "4e", 0.001, 0.2432, 0.5056], ["Sc", "4e", 0.4958, 0.4989, 0.2402], ["Se", "4e", 0.1614, 0.504, 0.7004], ["Se", "4e", 0.1695, 0.5053, 0.2081], ["Se", "4e", 0.3342, 0.7468, 0.5425], ["Se", "4e", 0.3332, 0.2422, 0.0481]], "relaxed_in": "r²SCAN", "before_relaxation": {"source": "a calculated one from the Alexandria database", "space_group": "P2_1/c", "cell": {"a": 9.275, "b": 7.802, "c": 12.744, "beta": 132.99}, "sites": [["Cu", "4e", 0.1677, 0.0017, 0.3969], ["Cu", "4e", 0.3284, 0.2485, 0.3524], ["Sc", "4e", 0.0034, 0.2416, 0.5079], ["Sc", "4e", 0.4951, 0.5001, 0.2372], ["Se", "4e", 0.1599, 0.5052, 0.7003], ["Se", "4e", 0.1721, 0.5081, 0.2092], ["Se", "4e", 0.3324, 0.7438, 0.5414], ["Se", "4e", 0.3337, 0.2403, 0.0482]]}}, "notes_on_the_results": {"notes": ["Through its 4 Se, each Cu shares edges with 1 Cu and 3 Sc, and corners with 2 Cu (Cu–Se–Cu 107 to 108°) and 6 Sc. Through its 6 Se, each Sc shares edges with 3 Cu and 6 Sc, and corners with 6 Cu.", "Another structure of this formula, one from the Materials Project in space group C2/m, lies 2 meV per atom below the crystal, which counts as a tie, and has nearly the same volume.", "No moments survive from a start with parallel spins.", "The band gap is indirect, from Γ to the zone-boundary point k = (0.5, 0, 0). The least direct gap lies at Γ. Here k is in the reciprocal axes of the conventional cell."]}, "run_times": {"relaxation_and_ground_state": ["The learned potential PET-MAD, first guess at the structure, which DFT may not use (32 atoms): 7 s on 4 vCPUs (AMD EPYC).", "r²SCAN single point, 3 runs (32 atoms): from 19 s (3×3×3 k-mesh, spin-polarised) to 34 s (64 k-points) on 16 vCPUs (Intel Xeon), summing to 74 s.", "r²SCAN relaxation (32 atoms, 36 k-points, 4 steps): 20 s on 16 vCPUs (Intel Xeon).", "r²SCAN single point with band energies, 2 runs (32 atoms, 36 k-points): 26 s (bands at 20 k-points) and 65 s (bands at 92 k-points) on 16 vCPUs (Intel Xeon).", "Together these used 50 vCPU-minutes."]}}